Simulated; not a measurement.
{"formula": "CuPSe3", "space_group": "C2/m", "property": "orbital make-up of the electronic states", "method": {"name": "r²SCAN+rVV10, with Löwdin's projections of the states", "program": "our DFT code", "known_error": "In our tests on 61 crystals, our DFT code and VASP agreed within 0.05 eV on a centre and 1 point on a share nine times in ten, but another choice of orbitals often changes a share by 10 to 60% of itself, and typically moves a centre by 0.1 eV, or by 0.3 for an early metal's d and 0.7 for a metal's p."}, "notes": ["Our DFT code projects the states on free atoms' orbitals, made orthogonal by Löwdin's method, and our own script averages over energy, so counts and shares are approximate.", "A shell's centre is the mean energy of the middle 80% of its filled states, over all its element's atoms, and its marks are the means around their 10% and 90% points. Its count includes its share of the bonds, so a formally empty shell has one too.", "Energies are from the valence-band top, and states are counted down to −12 eV, or −17 for P 3p and Se 4p. A shell may have gaps between its marks, so its centre is a mean and needn't be a level. Weight in a distant band can pull a mark far out, and the centre too.", "The shares of the highest filled and the lowest empty state are means over any states that are degenerate with them. Those within 0.3 eV can differ, since a flatter band nearby can outweigh that state.", "The rest of the states lies in shells that aren't named, such as most elements' outer s, or in no orbital, as between the atoms. Most metals' empty p shells aren't projected on, so their neighbours' counts and shares take in part of that weight.", "These states are calculated without spin–orbit coupling, which would split Se 4p.", "The remaining notes are on the crystal's structure and ground state.", "r²SCAN+rVV10 can choose the wrong magnetic order, or give one to a crystal that really has none."], "caution": "The crystal's structure or ground state is in some doubt; see the notes after the results.", "values": {"filled_shells": {"Cu 3d": {"electrons_per_atom": 9.6, "centre_eV": -2.59, "lower_mark_eV": -3.8, "upper_mark_eV": -1.3}, "P 3p": {"electrons_per_atom": 3.1, "centre_eV": null, "lower_mark_eV": null, "upper_mark_eV": -2.5}, "Se 4p": {"electrons_per_atom": 4.4, "centre_eV": -3.09, "lower_mark_eV": -6.5, "upper_mark_eV": -0.6}}, "shares_within_0.3_eV_of_the_valence_band_top_percent": {"Se 4p": 72, "Cu 3d": 23, "P 3p": 2, "the rest": 4}, "shares_within_0.3_eV_of_the_conduction_band_bottom_percent": {"Se 4p": 63, "Cu 3d": 30, "P 3p": 3, "the rest": 4}, "shares_of_the_highest_filled_state_percent": {"Se 4p": 75, "Cu 3d": 20, "P 3p": 2, "the rest": 3}, "shares_of_the_lowest_empty_state_percent": {"Se 4p": 59, "Cu 3d": 31, "P 3p": 5, "the rest": 5}}, "structure": {"cell": {"a": 6.427, "b": 10.425, "c": 7.234, "beta": 112.26}, "sites": [["Cu", "4g", 0, 0.1757, 0], ["P", "4i", 0.4508, 0, 0.8359], ["Se", "4i", 0.2293, 0, 0.2186], ["Se", "8j", 0.2422, 0.3245, 0.258]], "relaxed_in": "r²SCAN+rVV10", "starting_structure": "a calculated one from the Alexandria database"}, "ground_state": {"method": "r²SCAN+rVV10", "program": "our DFT code", "energy_above_hull_meV_per_atom": 0, "magnetic_order": "antiferromagnetic"}, "notes_on_the_results": {"notes": ["Part of P 3p lies far down, among the s bands, which pull its lower mark down to −13.8 eV, and can pull its centre too, which comes out at −6.86 eV, so neither is given as a value.", "The remaining notes are on the crystal's structure and ground state.", "Only some starts reach its moments, and DFT often gives such a metal moments that the real one lacks, so this one's may not be real.", "In r²SCAN+rVV10, a gap as narrow as this crystal's is often half the real one, or less."]}, "run_times": {"this_property": ["Our DFT code, r²SCAN+rVV10 single point with density of states (20 atoms, 147 k-points, 500-point k-mesh for the density of states, spin-polarised): 2.1 min on 16 vCPUs (AMD EPYC)."]}}